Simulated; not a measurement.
{"material": "amorphous SiO₂/largely crystalline HfO₂ with an oxide layer of 50% Ba and 50% La, at 3.6×10¹⁴ cations/cm²", "family": "thinner and thicker dipole layers between amorphous silica and largely crystalline hafnia", "design": {"dopant": "La", "codopant": "Ba", "share": 50, "cations": 4}, "added_cations_1e14_per_cm2": {"Ba": 1.81, "La": 1.81}, "method": "Learned potentials made this structure. NEP89 quenched the two films, and PET-MAD relaxed them, and then, with every mass set to 25 u, melted the middle of the stack at 5000 K, held it at 3200 K for 4.5 ps, cooled it to 1400 K in 9 ps and then to 100 K, and relaxed it. r²SCAN at 500 eV (PAW, Γ point, dipole correction) then relaxed it for up to 12 steps, towards 0.12 eV/Å. Atoms tagged 0 stayed where the potentials put them, and those tagged 2 moved as one body. The undoped stacks' and crystalline oxides' values were calculated beforehand in the DFT code, with the same PAW files. A threshold shift is the vacuum step of a blank, which is the same stack with a layer of HfO₂, less this stack's. The blank's layer has as many cations as this one. What HSE06 adds to the blank is taken from a blank with eight. No cell was tested for whether bonds still join the silica to the hafnia.", "check_against_measurements": "At this dose the method failed its check. With La, Al and Y, mean shifts from the blank were 0.165 V off, where predicting no shift gives 0.166, though the three came out in the measured order. From the stack with no layer, which wasn't the check's zero, they were 0.05 V off. The measured values were interpolated or scaled from other doses, and the other elements and quantities are unchecked at this one. No measured shift was compared for Ba. Measured with La alone, in other stacks: −55 mV for each 10¹⁴/cm² (Suarez-Segovia et al., IEEE Electron Device Letters), and −0.35 V from a cap of unknown dose (Sato et al., VLSI Symposium 2008).", "limits": "There is no silicon channel, gate metal or fixed charge, and the layer was put at the interface by hand. The potentials have no explicit long-range electrostatics. PET-MAD's energies favour large dipoles more than r²SCAN's do, so it probably exaggerates differences between layers. The slab's free faces can set its gap. The melt's height is fixed by an assumed volume for each oxide, which the added thickness mostly repeats.", "note": "This is one small glass. Its step scatters from glass to glass by 0.6 to 1.2 V, depending on the layer, so only the mean of many is a prediction. A state's shares are as the DFT code divides it among the atoms, and another division would give other shares.", "zero_of_the_shifts": "The blank only adds HfO₂ to HfO₂, which should shift nothing, yet its vacuum step lies 0.21 ± 0.05 V from that of the stack with no layer, for an unknown cause. So the zero of these shifts is unsure by about that much, and those from the blank were mostly more negative than the measured ones.", "threshold_shift_of_all_cells_V": {"mean": -0.642, "standard_error": 0.069, "cells": 128, "mean_from_the_stack_with_no_layer": -0.429}, "r2SCAN": {"vacuum_step_hafnia_less_silica_eV": -0.21, "slab_gap_eV": 3.968, "highest_filled_state_shares": {"Si": 0.0, "O": 0.95, "Hf": 0.04, "Ba": 0.0, "La": 0.01}, "lowest_empty_state_shares": {"Si": 0.14, "O": 0.68, "Hf": 0.02, "Ba": 0.08, "La": 0.07}, "threshold_shift_V": -0.392, "largest_force_left_eV_per_angstrom": 0.432, "dopants": {"Ba": {"effective_coordination_number": 3.58, "oxygen_bond_angstrom": 2.523, "share_of_its_oxygens_on_Si": 0.0, "share_of_its_oxygens_on_Hf": 1.0}, "La": {"effective_coordination_number": 4.72, "oxygen_bond_angstrom": 2.368, "share_of_its_oxygens_on_Si": 0.22, "share_of_its_oxygens_on_Hf": 0.78}}, "Si_O_Si_bridges": 47, "oxygens_on_one_Si": 2, "O_O_bonds": 0}, "structure_from_the_learned_potentials": {"cell_angstrom": [10.5, 10.5, 28.0], "elements": "Si Si O O O O O Si O O Si O O O Si O O O Si O O Si Si O O O O Si O O O O Si O Si O Si O Si O O O O O Si O Si Si Si O O Si Si O O O O O O Si O O O O O Si O Si Si O Si O O O O Hf O Hf Hf Hf O O O O O O Hf Hf Hf O O O Hf Hf Hf O O O O O Hf O O O O Hf Hf O O Hf O Hf O O O Hf Hf O O O Hf Hf O O Hf O Hf Hf O Hf O Hf O O O O O O O O O O O O Ba Ba La O O O La O O", "tags": "000111010100000011001001000110110001111011011111100000000101101100010110222122122112112112122112112122221111222212121212121111222122111111112222111111111", "positions_angstrom": [[7.484, 8.54, 6.089], [7.099, 0.85, 6.078], [1.597, 6.34, 5.747], [3.316, 10.475, 12.438], [5.715, 4.328, 12.052], [8.435, 10.48, 11.33], [4.735, 9.194, 8.756], [1.512, 7.921, 10.936], [6.748, 2.186, 5.212], [0.932, 1.288, 16.828], [2.865, 2.581, 6.214], [6.34, 3.605, 7.322], [8.898, 7.745, 6.136], [1.711, 3.65, 5.778], [1.023, 4.974, 6.389], [5.766, 0.5, 6.978], [3.056, 4.943, 12.416], [8.272, 4.674, 11.863], [5.43, 6.338, 5.853], [4.28, 2.982, 5.574], [7.301, 2.448, 10.867], [6.027, 9.98, 8.228], [9.657, 0.68, 7.908], [10.118, 2.963, 11.311], [5.428, 6.012, 7.468], [2.886, 7.628, 7.704], [1.308, 4.886, 7.991], [4.136, 3.972, 11.718], [1.547, 6.538, 10.089], [9.919, 5.189, 6.197], [6.73, 0.316, 9.404], [0.374, 5.242, 12.469], [6.574, 5.019, 8.105], [10.076, 2.051, 8.702], [5.82, 3.424, 5.781], [1.795, 2.693, 10.061], [7.104, 0.817, 10.875], [5.847, 0.558, 11.851], [1.834, 5.885, 13.033], [6.456, 7.503, 5.423], [3.988, 1.232, 10.025], [9.951, 5.087, 9.919], [7.07, 8.876, 7.637], [1.951, 7.414, 12.398], [6.988, 4.026, 11.056], [6.666, 4.784, 9.686], [9.859, 4.549, 11.432], [4.271, 0.928, 11.641], [9.801, 9.977, 10.584], [3.097, 2.569, 7.814], [2.08, 8.963, 5.618], [1.762, 10.338, 6.448], [2.645, 7.499, 6.099], [8.332, 1.097, 7.098], [2.472, 10.2, 7.892], [7.482, 9.965, 5.278], [10.321, 6.966, 8.148], [2.528, 8.858, 10.115], [4.007, 6.961, 5.41], [0.571, 5.858, 9.042], [3.955, 2.455, 12.279], [2.395, 1.121, 5.694], [9.497, 9.983, 8.991], [4.016, 3.861, 10.083], [0.201, 0.15, 6.778], [9.241, 6.435, 7.026], [7.943, 5.784, 7.718], [0.322, 2.098, 10.152], [3.154, 8.936, 8.626], [0.007, 8.594, 11.054], [3.266, 2.562, 9.403], [5.884, 4.93, 5.125], [5.594, 4.186, 20.858], [5.597, 7.687, 20.852], [8.122, 0.693, 21.052], [0.335, 7.589, 18.71], [8.119, 7.691, 21.049], [4.338, 0.686, 22.436], [5.044, 0.659, 18.724], [9.588, 4.189, 22.448], [2.868, 7.683, 21.043], [4.196, 5.869, 19.012], [8.614, 9.556, 15.457], [0.347, 0.699, 20.854], [1.515, 4.235, 17.165], [1.335, 7.375, 17.006], [4.339, 4.184, 22.441], [7.89, 2.183, 17.699], [9.875, 0.665, 15.504], [5.628, 2.438, 22.815], [0.809, 9.822, 14.79], [0.344, 4.186, 20.864], [9.588, 7.69, 22.436], [7.976, 6.111, 17.489], [0.381, 4.167, 18.775], [3.188, 2.432, 22.87], [1.074, 9.469, 19.09], [6.657, 2.453, 19.269], [0.38, 9.441, 22.798], [4.238, 9.35, 18.969], [1.756, 9.437, 21.331], [0.346, 7.685, 20.854], [2.872, 0.689, 21.045], [3.189, 9.434, 22.856], [9.598, 5.715, 18.604], [0.356, 0.851, 18.7], [5.394, 4.189, 18.68], [9.21, 7.998, 17.616], [8.438, 5.944, 22.869], [9.591, 0.69, 22.439], [5.599, 0.696, 20.856], [1.752, 2.436, 21.344], [3.706, 0.729, 17.202], [5.627, 9.437, 22.803], [2.904, 2.347, 15.069], [7.004, 5.939, 21.341], [2.85, 2.542, 17.005], [8.119, 4.19, 21.061], [1.593, 5.952, 19.201], [3.189, 5.939, 22.867], [5.256, 7.686, 18.706], [7.006, 9.441, 21.34], [1.58, 2.428, 19.206], [6.746, 5.965, 19.186], [7.691, 9.413, 17.298], [7.073, 4.158, 17.277], [4.337, 7.684, 22.431], [1.752, 5.934, 21.343], [8.441, 9.44, 22.867], [2.903, 5.881, 17.424], [0.378, 5.941, 22.815], [7.004, 2.44, 21.346], [6.508, 0.634, 17.269], [6.657, 7.663, 17.115], [9.549, 2.665, 18.709], [10.132, 1.723, 13.907], [4.142, 4.301, 16.948], [8.666, 5.982, 15.612], [6.851, 9.323, 19.198], [0.438, 0.622, 10.824], [8.44, 2.439, 22.875], [5.628, 5.938, 22.808], [0.38, 2.436, 22.818], [2.868, 4.185, 21.058], [7.516, 4.013, 14.587], [3.216, 9.35, 15.725], [10.317, 7.668, 15.212], [9.111, 0.349, 17.799], [8.416, 2.145, 15.816], [4.078, 7.392, 16.982], [1.743, 1.498, 13.436], [4.202, 2.562, 18.786], [1.728, 6.107, 14.581]]}, "structure_after_r2SCAN": {"cell_angstrom": [10.5, 10.5, 28.0], "elements": "Si Si O O O O O Si O O Si O O O Si O O O Si O O Si Si O O O O Si O O O O Si O Si O Si O Si O O O O O Si O Si Si Si O O Si Si O O O O O O Si O O O O O Si O Si Si O Si O O O O Hf O Hf Hf Hf O O O O O O Hf Hf Hf O O O Hf Hf Hf O O O O O Hf O O O O Hf Hf O O Hf O Hf O O O Hf Hf O O O Hf Hf O O Hf O Hf Hf O Hf O Hf O O O O O O O O O O O O Ba Ba La O O O La O O", "tags": "000111010100000011001001000110110001111011011111100000000101101100010110222122122112112112122112112122221111222212121212121111222122111111112222111111111", "positions_angstrom": [[7.484, 8.54, 6.089], [7.099, 0.85, 6.078], [1.597, 6.34, 5.747], [3.276, 10.341, 12.247], [5.612, 4.333, 12.037], [8.383, 10.522, 11.337], [4.735, 9.194, 8.756], [1.47, 7.901, 10.944], [6.748, 2.186, 5.212], [0.868, -0.253, 17.516], [2.865, 2.581, 6.214], [6.34, 3.605, 7.322], [8.898, 7.745, 6.136], [1.711, 3.65, 5.778], [1.023, 4.974, 6.389], [5.766, 0.5, 6.978], [2.976, 4.97, 12.353], [8.2, 4.689, 11.855], [5.43, 6.338, 5.853], [4.28, 2.982, 5.574], [7.246, 2.475, 10.859], [6.027, 9.98, 8.228], [9.657, 0.68, 7.908], [10.031, 2.941, 11.368], [5.428, 6.012, 7.468], [2.886, 7.628, 7.704], [1.308, 4.886, 7.991], [4.046, 3.945, 11.732], [1.482, 6.504, 10.124], [9.919, 5.189, 6.197], [6.711, 0.317, 9.403], [0.254, 5.281, 12.434], [6.574, 5.019, 8.105], [10.076, 2.051, 8.702], [5.82, 3.424, 5.781], [1.722, 2.757, 10.027], [7.029, 0.851, 10.875], [5.773, 0.617, 11.848], [1.744, 5.844, 12.999], [6.456, 7.503, 5.423], [3.924, 1.257, 10.009], [9.908, 5.016, 9.871], [7.07, 8.876, 7.637], [1.892, 7.405, 12.424], [6.894, 4.053, 11.09], [6.627, 4.791, 9.683], [9.761, 4.542, 11.407], [4.167, 0.967, 11.636], [9.755, 9.997, 10.588], [3.097, 2.569, 7.814], [2.08, 8.963, 5.618], [1.762, 10.338, 6.448], [2.645, 7.499, 6.099], [8.332, 1.097, 7.098], [2.472, 10.2, 7.892], [7.482, 9.965, 5.278], [10.321, 6.966, 8.148], [2.494, 8.801, 10.089], [4.007, 6.961, 5.41], [0.539, 5.829, 9.048], [3.842, 2.444, 12.315], [2.395, 1.121, 5.694], [9.456, 9.986, 8.99], [3.956, 3.873, 10.086], [0.201, 0.15, 6.778], [9.241, 6.435, 7.026], [7.943, 5.784, 7.718], [0.289, 2.109, 10.194], [3.154, 8.936, 8.626], [-0.026, 8.608, 11.044], [3.205, 2.59, 9.412], [5.884, 4.93, 5.125], [5.461, 2.653, 21.52], [5.463, 6.153, 21.513], [7.988, -0.84, 21.714], [0.17, 6.031, 19.357], [7.986, 6.158, 21.711], [4.204, -0.847, 23.097], [4.99, -0.852, 19.391], [9.454, 2.655, 23.109], [2.734, 6.15, 21.704], [4.085, 4.332, 19.784], [8.56, 8.116, 16.067], [0.214, -0.834, 21.516], [1.373, 2.72, 17.821], [1.204, 5.764, 17.658], [4.206, 2.651, 23.103], [7.724, 0.725, 18.244], [9.844, -0.758, 16.152], [5.494, 0.905, 23.477], [0.741, 8.474, 15.391], [0.21, 2.653, 21.526], [9.454, 6.156, 23.098], [7.836, 4.534, 18.033], [0.224, 2.637, 19.436], [3.055, 0.899, 23.532], [0.912, 7.931, 19.693], [6.563, 0.889, 19.908], [0.246, 7.908, 23.46], [4.158, 7.81, 19.507], [1.623, 7.904, 21.993], [0.212, 6.152, 21.515], [2.738, -0.844, 21.707], [3.056, 7.901, 23.518], [9.451, 4.184, 19.186], [0.193, -0.664, 19.371], [5.293, 2.652, 19.379], [9.095, 6.499, 18.226], [8.305, 4.411, 23.531], [9.458, -0.843, 23.101], [5.465, -0.837, 21.518], [1.618, 0.903, 22.006], [3.657, -0.726, 17.902], [5.494, 7.904, 23.465], [2.898, 0.796, 15.758], [6.87, 4.406, 22.002], [2.772, 1.034, 17.71], [7.986, 2.656, 21.723], [1.434, 4.412, 19.89], [3.056, 4.406, 23.529], [5.199, 6.123, 19.361], [6.873, 7.908, 22.001], [1.428, 0.904, 19.862], [6.65, 4.465, 19.821], [7.585, 7.916, 17.924], [6.927, 2.647, 17.956], [4.203, 6.15, 23.092], [1.618, 4.4, 22.005], [8.307, 7.907, 23.529], [2.798, 4.312, 18.231], [0.245, 4.408, 23.477], [6.87, 0.907, 22.008], [6.411, -0.87, 17.874], [6.574, 6.143, 17.72], [9.396, 1.159, 19.275], [10.233, 0.437, 14.571], [4.002, 2.766, 17.702], [8.714, 4.4, 16.216], [6.758, 7.816, 19.824], [0.396, 0.623, 10.824], [8.306, 0.906, 23.536], [5.494, 4.405, 23.469], [0.246, 0.903, 23.48], [2.735, 2.652, 21.72], [8.585, 2.304, 14.605], [2.883, 7.755, 16.885], [10.118, 6.251, 15.841], [9.01, -1.137, 18.356], [8.348, 0.683, 16.372], [4.008, 5.739, 17.678], [1.885, -0.21, 14.148], [4.089, 1.039, 19.526], [1.652, 5.816, 14.57]]}, "run_times": ["melt and quench of 2 cells with the learned potential PET-MAD, 64 runs (153 atoms): 1,863 to 4,908 s each on 4 vCPUs (AMD EPYC, Intel Xeon).", "r²SCAN relaxation, 128 runs (153 atoms): 119 to 816 s each on 16 vCPUs (AMD EPYC, Intel Xeon).", "HSE06 single point, 4 runs (153 atoms): 329 to 444 s each on 16 vCPUs (AMD EPYC)."]}